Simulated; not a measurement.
{"formula": "Cd2TeS", "space_group": "R3m", "property": "infrared spectrum", "method": {"name": "r²SCAN+rVV10, from the harmonic vibrations at Γ and the Born charges, with the response to a field in r²SCAN", "program": "dft", "known_error": "In our tests of r²SCAN on 200 measured infrared and Raman lines of 41 crystals, half of the frequencies were within 1.6% and nine in ten within 7%, soft ones worst, but no intensity was compared with a measurement."}, "notes": ["By symmetry, the optical modes are 3A1 + 3E, seen in both Raman and infrared spectra.", "Only a few kinds of bond are examined in naming a mode's motion, so it may also stretch others.", "The lines are at their harmonic, transverse frequencies. Stability away from Γ wasn't calculated. Intensities are areas, averaged over directions and for a mole of the formula as it's written. A relative one has the largest as 100. Brackets give the direction of the field that is absorbed. Only the main shares of the kinetic energy are given.", "The remaining notes are on the crystal's structure and ground state.", "The ground state's two gaps alone don't show whether spin–orbit coupling has inverted the bands.", "With spin–orbit coupling a gap in r²SCAN+rVV10 is usually too narrow, unless the bands are inverted, so it needn't be nearer the real one than the gap without."], "caution": "Some of these results are doubtful; see the notes after them.", "structure": {"cell": {"a": 4.365, "c": 21.5}, "sites": [["Cd", "3a", 0, 0, 0], ["Cd", "3a", 0, 0, 0.4827], ["Te", "3a", 0, 0, 0.6138], ["S", "3a", 0, 0, 0.1175]], "relaxed_in": "r²SCAN+rVV10", "starting_structure": "a calculated one from the Alexandria database"}, "values": {"infrared_active_lines": 6, "strongest_line_cm-1": 208, "its_intensity_km_per_mol": 418, "total_intensity_km_per_mol": 909, "highest_polar_longitudinal_frequency_cm-1": 288, "lines": [{"frequency_cm-1": 31, "symmetry": "E (⊥ c)", "relative_intensity": 0, "raman_active": true, "kinetic_energy": "Cd 72%, Te 18%"}, {"frequency_cm-1": 124, "symmetry": "A1 (∥ c)", "relative_intensity": 3, "raman_active": true, "kinetic_energy": "Cd 95%"}, {"frequency_cm-1": 149, "symmetry": "A1 (∥ c)", "relative_intensity": 22, "raman_active": true, "kinetic_energy": "Te 65%, Cd 35%"}, {"frequency_cm-1": 153, "symmetry": "E (⊥ c)", "relative_intensity": 43, "raman_active": true, "kinetic_energy": "Cd 51%, Te 49%"}, {"frequency_cm-1": 208, "symmetry": "E (⊥ c)", "relative_intensity": 100, "raman_active": true, "kinetic_energy": "S 81%, Cd 18%", "motion": "stretches Cd–S"}, {"frequency_cm-1": 261, "symmetry": "A1 (∥ c)", "relative_intensity": 49, "raman_active": true, "kinetic_energy": "S 86%", "motion": "stretches Cd–S"}]}, "ground_state": {"method": "r²SCAN+rVV10", "program": "dft", "energy_above_hull_meV_per_atom": 52, "magnetic_order": "none"}, "notes_on_the_results": {"notes": ["The Born charges, as means over directions and each element's atoms, are 2.22 for Cd, −1.97 for Te and −2.48 for S.", "Spin–orbit coupling more than halves the gap in r²SCAN+rVV10, so these values, which leave it out, may be far off.", "The remaining notes are on the crystal's structure and ground state.", "Another structure of this formula, one from Alexandria in space group I-42d, lies 33 meV per atom below the crystal.", "In r²SCAN+rVV10, a gap as narrow as this crystal's is often half the real one, or less."]}, "run_times": {"this_property": ["r²SCAN+rVV10 finite-difference Γ-point phonons with their ground state (4 atoms, 392 k-points): 27 s on 16 vCPUs (AMD EPYC).", "r²SCAN DFPT permittivity and Born charges with their ground state (4 atoms, 392 k-points, further k-points of its own for the field's response): 26 s on 16 vCPUs (AMD EPYC).", "Together these used 14 vCPU-minutes."]}}